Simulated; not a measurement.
{"formula": "Ge5F12", "space_group": "P2_1/c", "property": "electric field gradients and quadrupole couplings", "method": {"name": "r²SCAN+rVV10", "program": "dft", "known_error": "In our tests on 74 crystals, 83 quadrupole couplings of various elements lay typically 10% from the measured ones, and within 25% four times in five, though small ones can be far off."}, "notes": ["The gradients are for atoms at rest. Vzz is the tensor's principal value of largest size. A coupling is the size of eQVzz/h, for the isotope's tabulated quadrupole moment Q (Stone, IAEA, INDC(NDS)-0833, 2021). A site's number counts its element's sites in the structure's order.", "The remaining notes are on the crystal's structure and ground state.", "The gap of a halide in r²SCAN+rVV10 is typically 25 to 35% too narrow, by our tests."], "caution": "The crystal's structure or ground state is in some doubt; see the notes after the results.", "values": {"sites": {"Ge1": {"Vzz_1e21_V_per_m2": -7.32, "asymmetry": 0.57, "Vzz_axis": "towards a neighbouring F", "isotope": "73Ge", "quadrupole_coupling_size_MHz": 34.7, "highest_NQR_line_MHz": 5.62}, "Ge2": {"Vzz_1e21_V_per_m2": -18.6, "asymmetry": 0.25, "Vzz_axis": "at 24° to its shortest bond (to F)", "isotope": "73Ge", "quadrupole_coupling_size_MHz": 88.3, "highest_NQR_line_MHz": 14.6}, "Ge3": {"Vzz_1e21_V_per_m2": -19.5, "asymmetry": 0.45, "Vzz_axis": "at 26° to its shortest bond (to F)", "isotope": "73Ge", "quadrupole_coupling_size_MHz": 92.2, "highest_NQR_line_MHz": 15.1}, "F1": {"Vzz_1e21_V_per_m2": 14.2, "asymmetry": 0.23}, "F2": {"Vzz_1e21_V_per_m2": 13.5, "asymmetry": 0.38}, "F3": {"Vzz_1e21_V_per_m2": 12.4, "asymmetry": 0.53}, "F4": {"Vzz_1e21_V_per_m2": 12.9, "asymmetry": 0.07}, "F5": {"Vzz_1e21_V_per_m2": 11.9, "asymmetry": 0.38}, "F6": {"Vzz_1e21_V_per_m2": 10.8, "asymmetry": 0.33}}}, "structure": {"cell": {"a": 8.325, "b": 7.559, "c": 7.678, "beta": 93.79}, "sites": [["Ge", "2a", 0, 0, 0], ["Ge", "4e", 0.2014, 0.0624, 0.62], ["Ge", "4e", 0.3981, 0.6368, 0.6718], ["F", "4e", 0.0471, 0.1343, 0.1836], ["F", "4e", 0.1394, 0.6661, 0.5887], ["F", "4e", 0.1654, 0.1035, 0.8895], ["F", "4e", 0.3347, 0.5617, 0.8809], ["F", "4e", 0.3482, 0.6204, 0.2339], ["F", "4e", 0.3744, 0.2113, 0.6608]], "relaxed_in": "r²SCAN+rVV10", "starting_structure": "a measured one from the Crystallography Open Database"}, "ground_state": {"method": "r²SCAN+rVV10", "program": "dft", "energy_above_hull_meV_per_atom": 6, "magnetic_order": "none"}, "notes_on_the_results": {"notes": ["By Löwdin's projections, Ge1's p orbital along the axis of Vzz holds 0.46 electrons, and the two across it 0.47 each on average; Ge2's p orbital along the axis of Vzz holds 0.53 electrons, and the two across it 0.32 each on average; Ge3's p orbital along the axis of Vzz holds 0.55 electrons, and the two across it 0.32 each on average. These counts move charge from anions to cations, so they compare only between sites with like neighbours, and to about 0.03 electron. In our tests such counts followed large changes of a gradient, but not always those of about 10%.", "The remaining notes are on the crystal's structure and ground state.", "Its volume ends 6% smaller than in the measured structure from which it began, which is beyond the usual error."]}, "run_times": {"this_property": ["r²SCAN+rVV10 single point with electric field gradients (34 atoms, 90 k-points): 18 s on 16 vCPUs (AMD EPYC).", "r²SCAN+rVV10 single point (34 atoms, 90 k-points): 28 s on 16 vCPUs (AMD EPYC).", "Together these used 12 vCPU-minutes."]}}